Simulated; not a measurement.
{"what": "The passage of one Cr atom through monolayer 1H-MoTe₂ with one Te vacancy in the upper face.", "series": ["Metals through monolayer 1H-MoTe₂ with one Te vacancy in the upper face (the metal changes)", "Cr through openings in monolayer 1H-MoTe₂ (the opening changes)", "Cr through sheets with one chalcogen vacancy in the upper face (the sheet changes)"], "method": "Plane-wave PAW DFT in our DFT code, with a smooth cutoff about 480 eV, Gaussian smearing of 0.01 eV, a dipole correction and a search for lower electronic states at each minimum and top. Structures, and every value that names no other method, are from r²SCAN+rVV10 on Γ alone, at its own lattice constant. The values of HSE06+rVV10, rev-vdW-DF2, RPBE are single points at those structures, and not their own minima or saddles. HSE06's rVV10 has our DFT code's own fitted damping. RPBE has no dispersion. Each value under energies includes the change that r²SCAN+rVV10 gave on a Γ-centred 3×3 k-mesh. The periodic cell is neutral, with one guest, and the sheet free-standing, with no substrate, metal film or field. Energies are static, with no zero-point or thermal terms, and with collinear spin and no spin–orbit coupling.", "search": "The learned potential PET-MAD-S 1.6 proposed the structures: it dropped the atom on up to ten spots of each face (or of one, where they're alike) and put it at 16 random places in the sheet, all within 2.6 Å of the defect's middle, and relaxed 14 ways through, of which 1 had its minima relaxed in DFT. The minima and tops given here were then relaxed in r²SCAN+rVV10, with every atom free and the cell fixed, the tops by a climbing elastic band. The atom was also dropped into the widest channel in r²SCAN+rVV10 itself. The path is the lowest over all those hops, which may be joined through copies by symmetry. Hops that looked far lower than the highest weren't climbed. No path was tried on which the atom stays behind in place of one of the sheet's, so a lower route may exist.", "lab_check": "The barriers are unchecked, as we found no measured one for a metal's passage through a known opening. Against related measurements, mostly on supported sheets or bulk crystals, r²SCAN+rVV10 missed two of our marks. Taking a top under the free atom's energy plus 0.3 eV as passable, it gave 4 of 5 reported outcomes (3 of them inferred with DFT's help), but not the only one that was blocked, Au at bilayer silica. For K on graphene it gave a binding 46% (0.46 eV) stronger, and a height just over 7% lower, than those on graphite, against marks of 25% and 7%. It met our marks on 6 bond lengths in graphene's holes (1.2% off on average; 4 are EXAFS fits of N-doped carbon powders) and on adatoms' sites and magnetism (5 of 6 right, but not Co's site).", "known_errors": "The search can miss a lower path or minimum. A second one, with other random starts and twice the effort, moved 5 of 58 random cases' barriers by over 0.1 eV: one down by 0.4 eV (53%), and four up by 8 to 14%. Another learned potential led DFT to a barrier over 0.1 eV lower in 2 of 27 (by 4 to 5%), and to such a deeper minimum in 1 of 28 (by 7% of its binding). Cells about twice as large moved 10 barriers by 0.05 eV on average (1.5% of their mean, but 45% of the smallest), and their binding energies by up to 7%, though the cases that depend most on the k-mesh weren't among them. In 4 cases VASP, on the same structures, differed by up to 0.02 eV in the barrier (at most 8%) and up to 0.13 eV in the binding energy (29% of that one).", "definitions": "A minimum counts if the guest has pulled none of the sheet's atoms from its place and lies within 3.4 Å of the defect's axis, or else only where no other was found. A landing is the lowest such one that an atom dropped from that side relaxed into, which can lie within the sheet, or at which the proposed paths stopped at over 2.3 Å from the middle on that side, if the way from there has the same top. A barrier is the path's top over that landing, so it leaves out the energy to get away again afterwards. The binding energy is the free atom's and the empty sheet's, less that of the deepest minimum that counts, which needn't lie on the path. A height is over the sheet's middle plane, as that lies about the atom. The solid metal is antiferromagnetic bcc Cr.", "empty_sheet": {"cell": "Mo21Te41", "unstrained_lattice_constant_A": 3.54, "faces_are_alike": false, "widest_straight_channel_radius_to_the_nuclei_A": 1.93, "cell_moment_muB": {"r²SCAN+rVV10": 0.0, "HSE06+rVV10": 0.0, "rev-vdW-DF2": 0.0, "RPBE": 0.0}, "highest_filled_and_lowest_empty_level_from_the_upper_vacuum_eV": {"r²SCAN+rVV10": [-5.1, -4.12], "HSE06+rVV10": [-5.35, -3.97]}, "about": "This is the lowest form that was found from starts near the plain cut. One whose atoms have hopped to other sites could be lower.", "largest_move_as_the_opening_relaxed_A": 0.22}, "free_atom_moment_muB": {"r²SCAN+rVV10": 6.0, "HSE06+rVV10": 6.0, "rev-vdW-DF2": 6.0, "RPBE": 6.0}, "outcome": "On the way from below the atom meets a trap, out of which it has to climb about 2.7 eV in r²SCAN+rVV10, more than the barrier from that side.", "energies": {"barrier_from_above_eV": {"r²SCAN+rVV10": 2.94, "HSE06+rVV10": 3.06, "rev-vdW-DF2": 2.65, "RPBE": 2.77}, "barrier_from_below_eV": {"r²SCAN+rVV10": 1.28, "HSE06+rVV10": 1.53, "rev-vdW-DF2": 0.8, "RPBE": 1.05}, "binding_energy_eV": {"r²SCAN+rVV10": 3.09, "HSE06+rVV10": 3.23, "rev-vdW-DF2": 3.09, "RPBE": 2.51}, "top_over_the_free_atom_eV": {"r²SCAN+rVV10": -0.16, "HSE06+rVV10": -0.17, "rev-vdW-DF2": -0.45, "RPBE": 0.26}, "deepest_minimum_over_the_solid_metal_eV": {"r²SCAN+rVV10": 0.66}, "top_over_the_solid_metal_eV": {"r²SCAN+rVV10": 3.59}, "deepest_minimum_over_an_adatom_on_the_perfect_sheet_eV": {"r²SCAN+rVV10": -1.97, "HSE06+rVV10": -2.12, "rev-vdW-DF2": -1.99, "RPBE": -1.85}, "top_over_an_adatom_on_the_perfect_sheet_eV": {"r²SCAN+rVV10": 0.97, "HSE06+rVV10": 0.94, "rev-vdW-DF2": 0.65, "RPBE": 0.92}}, "agreement": {"barrier_from_above": "The 4 functionals span 0.41 eV (14% of r²SCAN+rVV10's value), and agree on the sign.", "binding_energy": "The 4 functionals span 0.72 eV (23% of r²SCAN+rVV10's value), and agree on the sign.", "top_over_the_free_atom": "The 4 functionals span 0.71 eV (444% of r²SCAN+rVV10's value), and differ in sign."}, "rates": {"about": "log₁₀ of the passages a second of an atom at the upper landing, by Arrhenius's law with an assumed, and not calculated, attempt frequency of 10¹³ per second. It leaves out getting away on the far side, and the atom's leaving by easier ways.", "at_100_C": {"r²SCAN+rVV10": -26.7, "HSE06+rVV10": -28.3, "rev-vdW-DF2": -22.8, "RPBE": -24.4, "spread_in_decades": 5.5}, "at_400_C": {"r²SCAN+rVV10": -9.0, "HSE06+rVV10": -9.9, "rev-vdW-DF2": -6.8, "RPBE": -7.7, "spread_in_decades": 3.1}}, "landing_from_above": {"height_A": 1.88, "nearest_neighbours_A": {"Mo": [2.69, 2.7, 2.88]}, "guest_hirshfeld_moment_muB": 4.07, "guest_bader_charge_e": 0.55, "largest_move_of_a_sheet_atom_A": 0.18, "cell_moment_muB": {"r²SCAN+rVV10": 4.0, "HSE06+rVV10": 4.0, "rev-vdW-DF2": 4.0, "RPBE": 4.0}, "highest_filled_and_lowest_empty_level_from_the_upper_vacuum_eV": {"r²SCAN+rVV10": [-4.85, -4.3], "HSE06+rVV10": [-5.14, -4.09]}}, "landing_from_below": {"height_A": -3.35, "nearest_neighbours_A": {"Te": [2.67, 2.67, 2.68]}, "guest_hirshfeld_moment_muB": 4.49, "guest_bader_charge_e": 0.7, "largest_move_of_a_sheet_atom_A": 0.17, "cell_moment_muB": {"r²SCAN+rVV10": 6.0, "HSE06+rVV10": 6.0, "rev-vdW-DF2": 6.0, "RPBE": 6.0}, "highest_filled_and_lowest_empty_level_from_the_upper_vacuum_eV": {"r²SCAN+rVV10": [-4.79, -4.14], "HSE06+rVV10": [-5.24, -3.97]}}, "top_of_the_path": {"height_A": -1.53, "nearest_neighbours_A": {"Te": [2.46, 2.46, 2.47], "Mo": [2.6, 2.61, 2.76]}, "guest_hirshfeld_moment_muB": 3.37, "guest_bader_charge_e": 0.53, "largest_move_of_a_sheet_atom_A": 0.46, "cell_moment_muB": {"r²SCAN+rVV10": 4.0, "HSE06+rVV10": 4.0, "rev-vdW-DF2": 2.0, "RPBE": 2.0}, "highest_filled_and_lowest_empty_level_from_the_upper_vacuum_eV": {"r²SCAN+rVV10": [-4.62, -4.13], "HSE06+rVV10": [-5.02, -4.04]}, "energy_of_bending_the_sheet_alone_eV": 2.11}, "path": {"about": "From above to below, in r²SCAN+rVV10, without the finer mesh. Energies count from the landing from above, and the images' include the smearing's entropy.", "steps": [{"minimum_eV": 0.0, "height_A": 1.88, "nearest_neighbours_A": {"Mo": [2.69, 2.7, 2.88]}}, {"hop": "climbed", "top_eV": 0.85, "images_height_A": [1.88, 1.6, 1.24, 0.89, 0.6, 0.17, -0.03], "images_eV": [0.0, 0.09, 0.43, 0.66, 0.85, 0.55, 0.55], "images_cell_moment_muB": [4.0, 4.0, 2.0, 2.0, 0.0, 0.0, 0.0]}, {"minimum_eV": 0.55, "height_A": -0.03, "nearest_neighbours_A": {"Mo": [2.42, 2.44, 2.44], "Te": [2.64, 2.66, 2.66, 2.7, 2.7]}}, {"hop": "climbed", "top_eV": 2.89, "images_height_A": [-0.03, -0.15, -0.72, -1.53, -2.61, -3.61, -3.7, -3.35], "images_eV": [0.55, 0.77, 1.86, 2.89, 2.44, 1.85, 1.97, 1.65], "images_cell_moment_muB": [0.0, 0.0, 2.0, 4.0, 4.0, 4.0, 6.0, 6.0], "its_dips_relaxed": [{"minimum_eV": 0.21, "height_A": -1.26, "nearest_neighbours_A": {"Te": [2.65], "Mo": [2.7, 2.7, 2.7]}}]}, {"minimum_eV": 1.65, "height_A": -3.35, "nearest_neighbours_A": {"Te": [2.67, 2.67, 2.68]}}], "crosses_this_far_from_the_axis_A": 2.0}, "structures": {"about": "Cartesian positions in Å, from r²SCAN+rVV10, of the guest and of 24 of the sheet's atoms about its way.", "cell": [[15.928, 3.065, 0.0], [-10.619, 12.261, 0.0], [0.0, 0.0, 18.0]], "empty": ["Mo -1.62 0.94 -0.09", "Te 0.00 0.00 -2.02", "Te -1.71 2.95 1.76", "Te -1.78 3.03 -1.82", "Mo 3.49 -2.02 -0.03", "Te 5.26 -3.04 1.79", "Te 5.30 -3.06 -1.78", "Mo 1.62 0.93 -0.09", "Te 3.41 0.00 1.76", "Te 3.51 0.03 -1.82", "Mo 0.00 4.03 -0.03", "Te 1.71 2.94 1.76", "Te 1.78 3.02 -1.81", "Mo 5.28 1.02 0.01", "Mo -1.76 -5.09 0.01", "Mo -3.49 -2.02 -0.03", "Te -1.70 -2.95 1.76", "Te -1.73 -3.06 -1.82", "Te -3.40 0.01 1.76", "Te -3.51 0.03 -1.81", "Mo 1.75 -5.08 0.02", "Mo -0.01 -1.87 -0.09", "Te 1.69 -2.94 1.76", "Te 1.72 -3.06 -1.81"], "landing_from_above": ["Cr 0.23 -0.15 1.78", "Mo -1.67 0.98 -0.07", "Te 0.01 -0.01 -1.91", "Te -1.69 2.98 1.78", "Te -1.77 3.05 -1.82", "Mo 3.51 -2.03 -0.02", "Te 5.28 -3.05 1.79", "Te 5.31 -3.07 -1.77", "Mo 1.73 1.06 -0.11", "Te 3.42 0.01 1.77", "Te 3.55 0.00 -1.84", "Mo 0.01 4.05 -0.03", "Te 1.72 3.00 1.78", "Te 1.78 3.10 -1.87", "Mo 5.28 1.01 0.01", "Mo -1.78 -5.08 0.00", "Mo -3.50 -2.03 -0.03", "Te -1.74 -2.99 1.78", "Te -1.80 -3.09 -1.88", "Te -3.42 -0.01 1.77", "Te -3.52 0.02 -1.82", "Mo 1.76 -5.08 0.01", "Mo -0.05 -2.04 -0.12", "Te 1.70 -2.97 1.77", "Te 1.78 -3.08 -1.84"], "landing_from_below": ["Cr 0.01 -2.10 -3.49", "Mo -1.68 0.98 -0.10", "Te 0.02 0.08 -1.95", "Te -1.71 2.95 1.78", "Te -1.79 3.07 -1.82", "Mo 3.55 -2.01 -0.03", "Te 5.28 -3.04 1.80", "Te 5.34 -3.07 -1.78", "Mo 1.71 1.04 -0.12", "Te 3.42 0.02 1.75", "Te 3.56 0.03 -1.83", "Mo 0.00 4.04 -0.02", "Te 1.71 2.97 1.79", "Te 1.80 3.10 -1.84", "Mo 5.30 1.02 0.01", "Mo -1.77 -5.11 -0.01", "Mo -3.53 -2.01 -0.04", "Te -1.72 -2.97 1.72", "Te -1.86 -3.13 -1.87", "Te -3.41 0.00 1.77", "Te -3.54 0.03 -1.83", "Mo 1.75 -5.12 0.00", "Mo -0.05 -2.00 -0.19", "Te 1.68 -2.95 1.70", "Te 1.85 -3.12 -1.84"], "top_of_the_path": ["Cr 1.76 -1.02 -1.78", "Mo -1.74 1.01 -0.10", "Te -0.35 0.19 -2.21", "Te -1.71 2.97 1.79", "Te -1.86 3.12 -1.79", "Mo 3.71 -2.14 -0.17", "Te 5.29 -3.04 1.81", "Te 5.46 -3.15 -1.89", "Mo 1.64 1.15 -0.35", "Te 3.39 0.01 1.49", "Te 3.87 0.22 -2.00", "Mo -0.01 4.06 -0.03", "Te 1.67 2.89 1.73", "Te 1.77 3.22 -1.96", "Mo 5.41 1.09 0.01", "Mo -1.77 -5.07 0.01", "Mo -3.51 -2.02 -0.02", "Te -1.66 -2.92 1.73", "Te -1.90 -3.15 -1.96", "Te -3.40 -0.01 1.80", "Te -3.64 0.05 -1.77", "Mo 1.76 -5.23 0.01", "Mo -0.18 -2.01 -0.36", "Te 1.69 -2.94 1.49", "Te 1.76 -3.47 -2.00"]}, "run_times": ["relaxation with r²SCAN+rVV10 in our DFT code (3 atoms): 9 s on 8 vCPUs (AMD EPYC).", "starting structures, relaxed by the learned potential PET-MAD-S 1.6 (62 atoms): 33 s on 4 vCPUs (AMD EPYC).", "r²SCAN+rVV10 relaxations in our DFT code, with searches for lower electronic states, 26 runs (62 to 63 atoms): 121 to 2,612 s each on 16 vCPUs (AMD EPYC, Intel Xeon).", "a search for resting places and paths, by the learned potential PET-MAD-S 1.6 (63 atoms): 551 s on 8 vCPUs (Intel Xeon).", "r²SCAN+rVV10 climbing elastic band in our DFT code, with a search for lower electronic states at its top, 2 runs (63 atoms): 1,779 to 2,367 s each on 16 vCPUs (AMD EPYC, Intel Xeon).", "single points in our DFT code, with searches for lower electronic states, by r²SCAN+rVV10, rev-vdW-DF2, RPBE, 5 runs (1 to 63 atoms): 35 to 2,693 s each on 16 vCPUs (AMD EPYC, Intel Xeon).", "HSE06+rVV10 single point in our DFT code, started from r²SCAN+rVV10's, with searches for lower electronic states, 3 runs (63 atoms): 3,335 to 6,073 s each on 16 vCPUs (AMD EPYC, Intel Xeon).", "single points in our DFT code, with searches for lower electronic states, by r²SCAN+rVV10 (62 atoms): 431 s on 16 vCPUs (Intel Xeon).", "HSE06+rVV10 single point in our DFT code, started from r²SCAN+rVV10's, with searches for lower electronic states, 2 runs (1 to 62 atoms): 17 to 45 s each on one H200.", "r²SCAN+rVV10 relaxation of the solid metal in our DFT code (2 atoms): 10 s on 8 vCPUs (AMD EPYC)."]}